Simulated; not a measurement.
{"fragment": "Nb(N(CH3)2)2", "formula": "NbC4H12N2", "face": "NbSi₂(10-12)", "about": "Part of a network of reactions for the thermal atomic layer deposition of NbSi2 on itself. The slab was cut from the crystal at rev-vdW-DF2's lattice (a = 4.810, c = 6.607 Å), and is 7.6 Å thick, with its lowest 52% of atoms held and Si outermost. In rev-vdW-DF2 it had the lowest surface energy, by only 1 to 3%, of 24 endings of 6 low-index faces that aren't polar, each in its smallest cell, at chemical potentials midway between those of the film's equilibria with its two neighbouring solids. In rev-vdW-DF2's tests of this slab with Cl, CO and an adatom, a finer k-mesh than the energies' moved an energy of adsorption by up to 0.006 eV (0.5%), a wider cell (where the site was the same) by 0.01 eV (1.0%), and more held layers by 0.03 eV (2.5%), where the percentages are of those energies' mean size.", "method": "Plane-wave PAW DFT. rev-vdW-DF2 made the structures and vibrations, from starts that learned potentials proposed, and r²SCAN+rVV10, optB88-vdW and RPBE are single points on those structures. optB88-vdW is close kin to rev-vdW-DF2, so their agreement shows little, and RPBE has no dispersion, so it binds large fragments too weakly. A star marks what is adsorbed. Each fragment is alone in its cell on a clean face, where a film that grows is crowded and rough. Energies are electronic, with no zero-point energy unless they say so. The slab is Nb27Si60, with its lowest 45 atoms held, in a cell of 1.53 nm² by 25 Å, with a dipole correction. Its k-mesh is 2×2 shifted for structures and 3×3 shifted for energies, which are extrapolated from a Gaussian smearing of 0.2 eV. Each energy had a search for lower electronic states. rev-vdW-DF2's also tested for a magnet, and the other methods have spin only where it found one. Free molecules and solids were relaxed in rev-vdW-DF2 too, in cells and meshes of their own, and each method has one cutoff for them and the slab. Atoms count as bonded within 1.22 times the sum of their covalent radii plus 0.1 Å, and hollows of different stacking aren't told apart. Wavenumbers are with the slab held still, so by the reduced mass the stretch of a bond to one of its atoms is too low, by up to about half where that atom is much the lighter.", "search": "The learned potential PET-MAD relaxed 112 starts, which were made by docking it at random sites. It then tried 96 changes to the lowest. Another learned potential relaxed 144 more starts. DFT relaxed 5 of the proposed structures.", "known_errors": ["Against 9 binding energies of H, O and small molecules on Ru, Rh and Ir, derived from measurements, the mean absolute error was 0.33 eV (29% of the mean size) in rev-vdW-DF2, 0.49 (43%) in r²SCAN+rVV10, 0.33 (29%) in optB88-vdW and 0.29 (25%) in RPBE. In rev-vdW-DF2, all of them were too strong. RPBE's error is mostly that of NH₃ and two alkanes, which it binds too weakly or not at all. In rev-vdW-DF2, 7 differences between them of over 0.2 eV (0.61 on average) were 25% off, and 100% had the right sign. So rev-vdW-DF2 missed our pass mark (0.2 eV and 25%, with differences under 50% off and 85% right in sign). Trends between faces are barely tested. No measured case had a halogen, a precursor or a large ligand, or was on Mo or a compound.", "In all 26 whole reactions that were checked against tabulated enthalpies (of metal halides, carbonyls and RuO₄), all four methods put the way from the gaseous precursor to the film too far uphill, by a mean 1.6 to 1.9 eV a molecule (47% to 57% of the mean size). Their spread doesn't show this error, and how it's shared among the steps is unknown.", "A random 75 early fragments were searched again, about three times as hard and from another seed. In rev-vdW-DF2 that found a state over 0.1 eV lower (3% of a mean formation energy) in 6 of them, by at most 0.8 eV. The larger ones among them had had about 50 to 65 starts on PET-MAD, where later ones have 112."], "first_starts_that_became_something_else_on_PET-MAD": {"Nb(N(CH3)2)* + N(CH3)2*": 1}, "formation_energy_eV": {"reaction": "Nb(solid) + 4 CH4(g) + 2 NH3(g) → Nb(N(CH3)2)2* + 5 H2(g)", "rev-vdW-DF2": 1.42, "r²SCAN+rVV10": 1.64, "optB88-vdW": 1.31, "RPBE": 3.38, "range": "2.07 eV, 107% of their mean size (0.33 eV without RPBE)", "signs": "agree"}, "in_rev-vdW-DF2": {"bonded": "Nb to 2 Nb and 5 Si; N to 1 Si (×2)", "bonds_to_the_slab_Å": {"Nb1–Si(s)": [2.52, 2.55, 2.6, 2.63, 2.72], "Nb1–Nb(s)": [3.17, 3.26], "N6–Si(s)": [1.85], "N15–Si(s)": [1.86]}, "own_bonds_Å": {"Nb1–N6": 2.43, "C2–N6": 1.47, "N6–C7": 1.48, "Nb1–N15": 2.43, "C11–N15": 1.48, "N15–C16": 1.47}, "bader_charge_e": -0.46, "bader_charges_e": {"Nb1": 0.98, "C2": 0.31, "N6": -1.37, "C7": 0.3, "C11": 0.29, "N15": -1.37, "C16": 0.31}, "work_function_eV": {"clean": 4.98, "with_it": 3.95}, "d_band_centre_of_the_bonded_atoms_when_clean_eV": 0.64, "largest_move_of_a_slab_atom_Å": 0.36, "poses_and_their_eV_above_it_on_the_structures_mesh": [["Nb to 2 Nb and 5 Si; N to 1 Si", 0.0], ["Nb to 2 Nb and 5 Si; N to 1 Si (×2)", 0.0], ["Nb to 2 Nb and 4 Si; N to 1 Nb", 0.2], ["Nb to 2 Nb and 5 Si; N to 1 Si (×2)", 0.25]], "structure_Å": "Nb1 0.00 0.00 0.88; C2 2.97 -0.43 2.53; H3 2.56 -0.76 3.50; H4 3.99 -0.04 2.70; H5 3.05 -1.30 1.87; N6 2.11 0.59 1.93; C7 2.05 1.77 2.82; H8 1.57 1.50 3.78; H9 3.07 2.15 3.03; H10 1.47 2.58 2.35; C11 -1.44 -2.12 2.86; H12 -1.80 -3.13 3.12; H13 -1.10 -1.63 3.79; H14 -2.29 -1.55 2.44; N15 -0.34 -2.18 1.88; C16 0.75 -3.02 2.42; H17 1.13 -2.60 3.36; H18 0.38 -4.05 2.62; H19 1.57 -3.10 1.69; Si(s) -0.32 0.12 -1.62; Nb(s) -2.71 -0.82 -0.73; Nb(s) 0.49 2.67 -0.77; Si(s) 1.54 -1.35 -0.72; Si(s) -0.87 -2.47 0.12; Si(s) 2.32 1.01 0.13; Si(s) -1.87 1.55 0.11"}, "run_times": ["a search for a fragment's poses with the learned potential PET-MAD (106 atoms): 1,323 s on 16 vCPUs (Intel Xeon).", "relaxations with a learned potential, and not DFT (106 atoms): 33 s on one shared H100.", "rev-vdW-DF2 relaxation of a slab, 6 runs (87 to 106 atoms): 33 to 481 s each on 16 vCPUs (AMD EPYC, Intel Xeon).", "rev-vdW-DF2 single point on a slab, with a search for lower electronic states, 4 runs (87 to 106 atoms): 16 to 605 s each on 16 vCPUs (AMD EPYC, Intel Xeon).", "r²SCAN+rVV10 single point on a slab, with a search for lower electronic states, 2 runs (87 to 106 atoms): 89 to 362 s each on 16 vCPUs (AMD EPYC, Intel Xeon).", "optB88-vdW single point on a slab, with a search for lower electronic states, 2 runs (87 to 106 atoms): 41 to 48 s each on 16 vCPUs (AMD EPYC).", "RPBE single point on a slab, with a search for lower electronic states, 2 runs (87 to 106 atoms): 24 to 39 s each on 16 vCPUs (AMD EPYC).", "rev-vdW-DF2 force constants of an adsorbate by finite differences in the DFT code, 4 runs (106 atoms): 444 to 868 s each on 16 vCPUs (AMD EPYC, Intel Xeon)."]}